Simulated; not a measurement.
{"formula": "Mg5GaSn", "space_group": "P4/mmm", "property": "plasma frequency and Fermi velocity", "method": {"name": "r²SCAN", "program": "The DFT code and BoltzTraP2 26.3.1", "known_error": "In our tests on 28 metals, its plasma frequencies missed the measured ones by 13% in the median and were mostly too high, most of all in the magnets Fe and FeSn, at 1.7 and 2.6 times the measured."}, "notes": ["BoltzTraP2 interpolated the bands from 144 irreducible k-points. The sums over the Fermi surface are at 300 K, without spin–orbit coupling. The plasma frequency is Drude's, unscreened. All electrons are taken to have one mean free path λ, which isn't calculated. Correlations that make electrons heavier are left out."], "structure": {"cell": {"a": 4.644, "c": 7.151}, "sites": [["Mg", "1a", 0, 0, 0], ["Mg", "4i", 0, 0.5, 0.2882], ["Ga", "1b", 0, 0, 0.5], ["Sn", "1c", 0.5, 0.5, 0]], "relaxed_in": "r²SCAN", "starting_structure": "a calculated one from the Alexandria database"}, "values": {"plasma_frequency_eV": 4.63, "rms_fermi_velocity_1e5_m_per_s": 8.23, "resistivity_times_mean_free_path_1e-16_ohm_m2": 20.1, "lowest_plasma_frequency_eV": 4.51, "highest_plasma_frequency_eV": 4.69, "resistivity_times_mean_free_path_along_best_axis_1e-16_ohm_m2": 19.3, "resistivity_times_mean_free_path_along_worst_axis_1e-16_ohm_m2": 21.9}, "ground_state": {"method": "r²SCAN", "program": "dft", "energy_above_hull_meV_per_atom": 47, "magnetic_order": "none"}, "notes_on_the_results": {"notes": ["The plasma frequency is 4.69 eV in the ab plane and 4.51 along c, with a root mean square of 4.63. On their own k-mesh, these sums have 0.27 states per eV and atom at the Fermi level.", "The resistivity times λ is 19.3 × 10⁻¹⁶ Ω m² in the ab plane and 21.9 along c, with a harmonic mean of 20.1."]}, "run_times": {"this_property": ["r²SCAN single point with band energies, 2 runs (7 atoms, 294 k-points): 12 s (bands at 60 k-points) and 13 s (bands at 144 k-points) on 4 vCPUs (AMD EPYC).", "r²SCAN single point with band energies (7 atoms, 294 k-points, bands at 320 k-points): 10 s on 16 vCPUs (AMD EPYC).", "BoltzTraP2, band interpolation and Boltzmann transport, 2 runs (7 atoms, 6 bands): 9 s (60 irreducible k-points) and 12 s (144 irreducible k-points) on 4 vCPUs (AMD EPYC).", "Together these used 5.7 vCPU-minutes."]}}